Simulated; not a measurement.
{"formula": "TaSb", "space_group": "P4/nmm", "property": "electric field gradients and quadrupole couplings", "method": {"name": "r²SCAN+rVV10", "program": "dft", "known_error": "In our tests on 74 crystals, 83 quadrupole couplings of various elements lay typically 10% from the measured ones, and within 25% four times in five, though small ones can be far off."}, "notes": ["The gradients are for atoms at rest. Vzz is the tensor's principal value of largest size. A coupling is the size of eQVzz/h, for the isotope's tabulated quadrupole moment Q (Stone, IAEA, INDC(NDS)-0833, 2021).", "Spin–orbit coupling is left out, which can move the gradients at and beside Ta and Sb. In our tests it moved some heavy elements' by next to nothing, and Bi's in Bi₂Se₃ by over half."], "caution": "Some of these results are doubtful; see the notes after them.", "structure": {"origin_choice": 2, "cell": {"a": 3.542, "c": 6.553}, "sites": [["Ta", "2c", 0.25, 0.25, 0.1253], ["Sb", "2c", 0.25, 0.25, 0.6726]], "relaxed_in": "r²SCAN+rVV10", "starting_structure": "a calculated one from the Alexandria database"}, "values": {"sites": {"Ta": {"Vzz_1e21_V_per_m2": 5.28, "asymmetry": 0.0, "isotope": "181Ta", "quadrupole_coupling_size_MHz": 405, "highest_NQR_line_MHz": 86.8}, "Sb": {"Vzz_1e21_V_per_m2": 6.65, "asymmetry": 0.0, "Vzz_axis": "along c (towards a neighbouring Ta)", "isotope": "121Sb", "quadrupole_coupling_size_MHz": 87.3, "highest_NQR_line_MHz": 26.2}}}, "ground_state": {"method": "r²SCAN+rVV10", "program": "dft", "energy_above_hull_meV_per_atom": 101, "magnetic_order": "none"}, "notes_on_the_results": {"notes": ["By Löwdin's projections, Sb's p orbital along the axis of Vzz holds 1.12 electrons, and the two across it 1.14 each on average. These counts move charge from anions to cations, so they compare only between sites with like neighbours, and to about 0.03 electron. In our tests an imbalance of under 0.2 electron followed the gradient poorly.", "At Ta, a coarser mesh of k-points may change the gradient by up to a quarter, or by 0.04 × 10²¹ V/m² where it is small.", "The remaining notes are on the crystal's structure and ground state.", "Spin–orbit coupling takes the ground state's density of states at the Fermi level from 0.25 to 0.17 per eV per atom."]}, "run_times": {"this_property": ["r²SCAN+rVV10 single point with electric field gradients, 2 runs (4 atoms): 6 s (4,608 k-points) and 13 s (11,616 k-points) on 16 vCPUs (AMD EPYC).", "r²SCAN+rVV10 single point (4 atoms, 2,366 k-points): 16 s on 4 vCPUs (AMD EPYC).", "Together these used 6.1 vCPU-minutes."]}}